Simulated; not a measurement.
{"formula": "SrPdGe", "space_group": "P2_1/c", "property": "relaxed structure and formation energy", "method": {"name": "r²SCAN", "program": "dft", "known_error": "On alloys and other crystals with few anions or none in our tests, it missed measured formation enthalpies by 0.05 eV per atom and volumes by 1.5% on average. Its competing phases and elements may have used any of our builds. Put on one zero, their energies agreed within 0.13 meV per atom in nine of ten, but about one magnetic run in fifty ended in another state."}, "notes": ["A learned potential took the relaxation's first steps, and DFT finished it. No distortion of lower symmetry was looked for, except any that an order of spins or orbitals brings, so the crystal may be unstable against one.", "The hull is built from a list of measured and predicted phases of these elements, in the same method. Most of those were relaxed by a learned potential and then loosely by DFT, which in a few left the potential's cell as it was.", "In our tests the cohesive energies of 22 transition metals missed by 0.4 eV per atom on average, and a compound carries its elements' errors in proportion.", "The states at the Fermi level are averaged over about 0.1 eV.", "The formation energy is relative to fcc Sr (ferromagnetic in r²SCAN, unlike the real metal; the moments lower that metal by about 8 meV per Sr atom), fcc Pd (ferromagnetic in r²SCAN, unlike the real metal; the moments lower that metal by about 10 meV per Pd atom) and diamond Ge."], "structure": {"cell": {"a": 6.361, "b": 6.325, "c": 7.971, "beta": 118.21}, "sites": [["Sr", "4e", 0.1996, 0.1396, 0.3845], ["Pd", "4e", 0.3898, 0.6008, 0.316], ["Ge", "4e", 0.2558, 0.6377, 0.561]], "relaxed_in": "r²SCAN", "before_relaxation": {"source": "a calculated one from the Alexandria database", "space_group": "P2_1/c", "cell": {"a": 6.376, "b": 6.317, "c": 8.041, "beta": 117.73}, "sites": [["Sr", "4e", 0.2002, 0.1386, 0.3841], ["Pd", "4e", 0.3895, 0.6012, 0.314], ["Ge", "4e", 0.2493, 0.6353, 0.5576]]}}, "values": {"formation_energy_eV_per_atom": -0.797, "energy_above_hull_meV_per_atom": 0, "cohesive_energy_eV_per_atom": 4.06, "band_gap_eV": 0.0, "states_at_fermi_level_per_eV_per_atom": 0.25, "unenhanced_sommerfeld_coefficient_mJ_per_K2_per_mol_of_atoms": 0.59, "density_g_per_cm3": 6.27, "volume_Å3_per_atom": 23.55, "magnetic_order": "none", "dimensions_of_bonding": 3, "is_polar": false, "nearest_neighbours_Å": {"Pd–Ge": 2.44, "Sr–Pd": 3.05}, "neighbours": {"Sr": "6 Pd at 3.05 to 3.74 Å, 6 Ge at 3.28 to 3.57 Å and 1 Sr at 3.80 Å [1 more Ge at 4.13 Å]", "Pd": "3 Ge (1 at 2.44, 1 at 2.48 and 1 at 2.50 Å), 1 Pd at 2.88 Å and 6 Sr at 3.05 to 3.74 Å", "Ge": "3 Pd (1 at 2.44, 1 at 2.48 and 1 at 2.50 Å), 6 Sr at 3.28 to 3.57 Å and 1 Ge at 3.40 Å [1 more Sr at 4.13 Å]"}, "lowest_mixture_of_other_formulas": [{"formula": "Sr5Pd6Ge6", "space_group": "Im-3m", "share_of_atoms": 0.708, "formation_energy_eV_per_atom": -0.785, "structure_is_by_analogy": true}, {"formula": "Sr2Pd2Ge", "space_group": "Fdd2", "share_of_atoms": 0.208, "formation_energy_eV_per_atom": -0.758, "structure_is_by_analogy": true}, {"formula": "SrGe", "space_group": "Cmcm", "share_of_atoms": 0.083, "formation_energy_eV_per_atom": -0.721, "structure_is_from": "the Materials Project"}], "energy_above_that_mixture_meV_per_atom": -23}, "notes_on_the_results": {"notes": ["Another structure of this formula, one built by analogy with a form of SrPtGe, in space group P2_13, lies 4 meV per atom above the crystal, which counts as a tie, and its volume is about 3% larger.", "The relaxed crystal is itself among the listed phases, one from Alexandria.", "No lower state came from starting with parallel spins.", "Its electrons could fill whole bands, but these overlap the next by at least 0.72 eV."]}, "run_times": {"relaxation_and_ground_state": ["The learned potential PET-MAD, first guess at the structure, which DFT may not use (12 atoms): 15 s on 4 vCPUs (AMD EPYC).", "r²SCAN single point, 2 runs (12 atoms): 15 s (120 k-points, light settings) and 18 s (36 k-points, spin-polarised) on 4 vCPUs (AMD EPYC).", "r²SCAN single point, 3 runs (12 atoms): from 9 s (120 k-points, spin-polarised, light settings) to 16 s (336 k-points) on 16 vCPUs (AMD EPYC), summing to 35 s.", "r²SCAN relaxation (12 atoms, 150 k-points, 5 steps): 18 s on 16 vCPUs (AMD EPYC).", "r²SCAN single point with band energies (12 atoms, 160 k-points, bands at 256 k-points): 22 s on 16 vCPUs (AMD EPYC).", "Together these used 23 vCPU-minutes."]}}